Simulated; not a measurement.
{"formula": "TlHgAsS3", "space_group": "Cmce", "property": "electronic permittivity and Born charges", "method": {"name": "HSE06 perturbation theory, with the ions held, on the structure from r²SCAN+rVV10", "program": "dft", "known_error": "In our tests of HSE06 on 19 crystals without moments, the electronic permittivity was typically 2% from the measured one, and at worst 35% too low."}, "notes": ["The indices and the reflectance, at normal incidence, hold well below the gap and above the vibrations, and the polarisability is by Clausius and Mossotti's relation. A single permittivity is a mean over directions, and the single index and the reflectance follow from the mean electronic permittivity. The principal indices are listed lowest first, and the birefringence is their spread.", "Tensors have x along a and y in the plane of a and b, and a Born tensor is that of the atom at its site's listed position, with a row for each direction of the field. An element's sites are numbered in the structure's order.", "The structure's stability wasn't tested in HSE06.", "The values leave out spin–orbit coupling.", "The remaining notes are on the crystal's structure and ground state.", "The gap in r²SCAN+rVV10 is typically 20 to 30% too narrow, by our tests."], "caution": "Some of these results are doubtful; see the notes after them.", "values": {"electronic_permittivity": 7.03, "refractive_index": 2.65, "principal_refractive_indices": [2.619, 2.628, 2.704], "birefringence": 0.085, "reflectance_below_the_gap": 0.204, "electronic_polarisability_Å3_per_formula_unit": 24.0, "electronic_permittivity_tensor": [[6.86, 0, 0], [0, 7.31, 0], [0, 0, 6.91]], "born_charges_e": [{"site": "Tl", "mean": 2.17, "tensor": [[2.14, 0, 0], [0, 2.66, -0.03], [0, 0.19, 1.72]]}, {"site": "Hg", "mean": 2.55, "tensor": [[2.6, 0, 0.51], [0, 2.62, 0], [-0.18, 0, 2.43]]}, {"site": "As", "mean": 1.83, "tensor": [[2.31, 0, 0], [0, 1.67, -1.57], [0, -0.82, 1.52]]}, {"site": "S1", "mean": -2.13, "tensor": [[-2.08, 0, 0], [0, -2.0, 1.43], [0, 0.63, -2.31]]}, {"site": "S2", "mean": -2.21, "tensor": [[-2.49, -0.26, -0.16], [-0.21, -2.47, -0.25], [-0.02, 0.21, -1.68]]}]}, "structure": {"cell": {"a": 8.156, "b": 9.096, "c": 16.223}, "sites": [["Tl", "8f", 0, 0.1627, 0.0498], ["Hg", "8e", 0.25, 0.3313, 0.25], ["As", "8f", 0, 0.0768, 0.3917], ["S", "8f", 0, 0.1403, 0.2591], ["S", "16g", 0.2191, 0.0774, 0.606]], "relaxed_in": "r²SCAN+rVV10", "starting_structure": "a measured one from the Crystallography Open Database"}, "ground_state": {"method": "r²SCAN+rVV10", "program": "dft", "energy_above_hull_meV_per_atom": 1, "magnetic_order": "none"}, "notes_on_the_results": {"notes": ["Those differ slightly, which adds to the error of any difference between the runs, and can by itself fail a check.", "The field's first k-mesh was too coarse, so HSE06's response is from a finer one.", "The remaining notes are on the crystal's structure and ground state.", "Learned potentials relaxed some other structures of this formula and put them higher, and DFT didn't calculate them, so one may still be lower."]}, "run_times": {"this_property": ["HSE06 single point (24 atoms, 8 k-points): 57 s on 16 vCPUs (Intel Xeon).", "HSE06 DFPT permittivity and Born charges with their ground state (24 atoms, 8 k-points): 53 min on 32 vCPUs (Intel Xeon).", "r²SCAN DFPT permittivity and Born charges with their ground state (24 atoms, 8 k-points): 3.0 min on 16 vCPUs (Intel Xeon).", "r²SCAN DFPT permittivity and Born charges with their ground state (24 atoms, 30 k-points, further k-points of its own for the field's response): 61 s on 16 vCPUs (AMD EPYC).", "HSE06 DFPT permittivity and Born charges with their ground state (24 atoms, 30 k-points, further k-points of its own for the field's response): 8.0 min on 32 vCPUs (Intel Xeon).", "Together these used 34 vCPU-hours."]}}